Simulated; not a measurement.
{"formula": "YGe", "space_group": "I4_1/amd", "property": "relaxed structure and formation energy", "method": {"name": "r²SCAN", "program": "dft", "known_error": "On alloys and other crystals with few anions or none in our tests, it missed measured formation enthalpies by 0.05 eV per atom and volumes by 1.5% on average. Its competing phases and elements may have used any of our builds. Put on one zero, their energies agreed within 0.13 meV per atom in nine of ten, but about one magnetic run in fifty ended in another state."}, "notes": ["A learned potential took the relaxation's first steps, and DFT finished it. No distortion of lower symmetry was looked for, except any that an order of spins or orbitals brings, so the crystal may be unstable against one.", "The hull is built from a list of measured and predicted phases of these elements, in the same method. Most of those were relaxed by a learned potential and then loosely by DFT, which in a few left the potential's cell as it was.", "In our tests the cohesive energies of 22 transition metals missed by 0.4 eV per atom on average, and a compound carries its elements' errors in proportion.", "The states at the Fermi level are averaged over about 0.1 eV.", "The formation energy is relative to hcp Y (ferromagnetic in r²SCAN, unlike the real metal; the moments lower that metal by about 40 meV per Y atom) and diamond Ge."], "caution": "Some of these results are doubtful; see the notes after them.", "structure": {"origin_choice": 2, "cell": {"a": 4.117, "c": 21.561}, "sites": [["Y", "8e", 0, 0.25, 0.0691], ["Ge", "8e", 0, 0.25, 0.2073]], "relaxed_in": "r²SCAN", "before_relaxation": {"source": "a calculated one from the Alexandria database", "space_group": "I4_1/amd", "origin_choice": 2, "cell": {"a": 4.129, "c": 21.613}, "sites": [["Y", "8e", 0, 0.25, 0.069], ["Ge", "8e", 0, 0.25, 0.2074]]}}, "values": {"formation_energy_eV_per_atom": -0.948, "energy_above_hull_meV_per_atom": 29, "cohesive_energy_eV_per_atom": 4.95, "band_gap_eV": 0.0, "states_at_fermi_level_per_eV_per_atom": 0.64, "unenhanced_sommerfeld_coefficient_mJ_per_K2_per_mol_of_atoms": 1.52, "density_g_per_cm3": 5.87, "volume_Å3_per_atom": 22.84, "magnetic_order": "ferromagnetic", "kind_of_order_is_decided_in_this_method": false, "net_moment_μB_per_formula_unit": 0.16, "dimensions_of_bonding": 3, "is_polar": false, "nearest_neighbours_Å": {"Ge–Ge": 2.76, "Y–Ge": 2.97}, "neighbours": {"Y": "7 Ge (4 at 2.97, 1 at 2.98 and 2 at 3.17 Å) and 2 Y at 3.62 Å", "Ge": "2 Ge at 2.76 Å and 7 Y (4 at 2.97, 1 at 2.98 and 2 at 3.17 Å)"}, "lowest_mixture_of_other_formulas": [{"formula": "Y11Ge10", "space_group": "I4/mmm", "share_of_atoms": 0.75, "formation_energy_eV_per_atom": -0.965, "structure_is_from": "the Materials Project"}, {"formula": "Y3Ge4", "space_group": "Cmcm", "share_of_atoms": 0.25, "formation_energy_eV_per_atom": -0.868, "structure_is_from": "the Materials Project"}], "energy_above_that_mixture_meV_per_atom": -7}, "measured": ["Measured on YGe (Cmcm): band gap 0 eV (metallic, no gap)."], "notes_on_the_results": {"notes": ["The crystal lies 29 meV per atom above another structure of this formula, one from the Materials Project in space group Cmcm. That structure has a formation energy of −0.977 eV per atom and 22.7 Å³ per atom, and is listed with 4 atoms in its primitive cell. On its own mesh of k-points, that structure's gap is zero in r²SCAN.", "The magnetic order is undecided, since the lowest states are too close to rank with confidence. DFT often gives a metal weak moments that the real one lacks, so this one's may not be real."]}, "run_times": {"relaxation_and_ground_state": ["The learned potential PET-MAD, first guess at the structure, which DFT may not use (8 atoms): 11 s on 4 vCPUs (AMD EPYC).", "r²SCAN single point, 11 runs (8 atoms): from 7 s (243 k-points, light settings) to 45 s (243 k-points, spin-polarised, light settings) on 4 vCPUs (AMD EPYC), summing to 3.0 min.", "r²SCAN single point, 2 runs (16 atoms, 100 k-points, spin-polarised, light settings): 9 to 15 s each on 16 vCPUs (AMD EPYC).", "r²SCAN relaxation, 2 runs (8 atoms, spin-polarised): 12 s (243 k-points, 5 steps) and 19 s (576 k-points, 4 steps) on 16 vCPUs (AMD EPYC).", "r²SCAN relaxation (8 atoms, 243 k-points, 4 steps): 12 s on 4 vCPUs (AMD EPYC).", "r²SCAN single point with band energies (8 atoms, 576 k-points, bands at 119 k-points, spin-polarised): 17 s on 16 vCPUs (AMD EPYC).", "Together these used 33 vCPU-minutes."]}}